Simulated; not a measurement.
{"formula": "Cs2CrPu2S6", "space_group": "C2/m", "property": "band gap", "method": {"name": "HSE06, without phonons or spin–orbit coupling", "program": "The DFT code, with its own PAW data", "known_error": "We have no test on such magnets, and in our tests on four magnetic dioxides of actinides HSE06 missed the measured gap by 0.3 eV on average."}, "notes": ["HSE06 can open a false gap in a magnetic chalcogenide, pnictide or intermetallic compound of V, Cr, Fe, Co or Ni that is really a metal, or make a real gap far too wide: in one of our tests three times the measured one.", "HSE06 with spin–orbit coupling isn't set up here for magnets.", "Spin–orbit coupling, which is left out, splits a partly filled f shell, and may change this gap markedly.", "The remaining notes are on the crystal's structure and ground state.", "A partly filled 5f shell has several states in r²SCAN, and a calculation can end in one that is up to 0.1 eV per atom above the lowest, with another gap and another ranking of the magnetic orders.", "Without a U, r²SCAN+rVV10 can turn an insulating sulfide or selenide with moments into a metal, as r²SCAN did GaV₄S₈ in our tests, though most such metals had no gap in HSE06 either.", "r²SCAN+rVV10 can give a metal moments that are too large, or that the real one lacks, and can choose the wrong order."], "caution": "The crystal's structure or ground state is in some doubt; see the notes after the results.", "values": {"band_gap_eV": 1.18, "gap_type": null, "least_direct_gap_eV": null, "band_gap_with_spin_orbit_eV": null}, "structure": {"cell": {"a": 6.892, "b": 11.421, "c": 8.422, "beta": 105.39}, "sites": [["Cs", "4g", 0, 0.1737, 0], ["Cr", "2c", 0, 0, 0.5], ["Pu", "4h", 0, 0.3335, 0.5], ["S", "4i", 0.2399, 0, 0.3269], ["S", "8j", 0.2141, 0.1536, 0.6724]], "relaxed_in": "r²SCAN+rVV10", "starting_structure": "a calculated one from the Alexandria database"}, "ground_state": {"method": "r²SCAN+rVV10", "program": "dft", "energy_above_hull_meV_per_atom": 48, "band_gap_eV": 0.0, "magnetic_order": "ferromagnetic", "kind_of_order_is_decided_in_this_method": false}, "notes_on_the_results": {"notes": ["By itself the majority spin has a gap of 1.18 eV, and the minority spin one of 3.61.", "The band edges were sought over the whole zone, but the least direct gap wasn't.", "HSE06's state is the lowest that the DFT code found in a search among other orbitals, spin states and valences, in the ground state's cell and magnetic order.", "It lies 12 meV per atom below the state that HSE06 reaches without a search, which has no gap.", "Atoms of Pu whose moments are alike in size in r²SCAN+rVV10, at about 4.40 μB, have from 4.34 to 4.78 μB in it.", "Its electrons have less symmetry than the structure, which wasn't relaxed in that state.", "A distortion would probably widen the gap.", "The search can miss a lower state, and doesn't try orders of the charges or orbitals that need a larger cell.", "The gap is from a k-mesh of 48 points, and changes by under 1% on one of 144.", "The structure was relaxed as a metal's, since r²SCAN+rVV10 leaves it no gap.", "The remaining notes are on the crystal's structure and ground state.", "The ground state's moments on plutonium are the spins alone, without the orbital moments that spin–orbit coupling brings. The real moments on plutonium, and their order, may be quite different, or they may vanish.", "The magnetic order is undecided, since the lowest states are too close to rank with confidence.", "The ground state's Fermi level lies about 0.1 eV above a gap of about 0.5 eV, with 1 electron between them for every 11 atoms. r²SCAN puts the filled 5f levels of plutonium too high and the empty ones too low, which can close a gap, and then makes its magnetic order unreliable.", "A further run with spin–orbit coupling ended with markedly other moments than the ground state's, which may or may not be the coupling's doing."]}, "run_times": {"this_property": ["HSE06 single point (11 atoms, 48 k-points, spin-polarised): 63 s on 16 vCPUs (Intel Xeon).", "HSE06 search for a lower state of the electrons (11 atoms, 48 k-points, spin-polarised): 6.9 min on 16 vCPUs (Intel Xeon).", "HSE06 single point with a search for the band edges (11 atoms, 48 k-points, spin-polarised): 47 s on 16 vCPUs (Intel Xeon).", "HSE06 single point with a search for the band edges, on a denser k-mesh (11 atoms, 144 k-points, spin-polarised): 2.1 min on 16 vCPUs (Intel Xeon).", "Together these used 2.9 vCPU-hours."]}}